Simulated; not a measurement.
{"formula": "Sr2PaNpO8", "space_group": "P2/m", "property": "relaxed structure and formation energy", "method": {"name": "r²SCAN", "program": "dft", "known_error": "On compounds of Pa to Cm in our tests, with or without rVV10, it missed over 50 measured formation enthalpies by 0.07 to 0.08 eV per atom and 147 volumes by 2.2% on average."}, "notes": ["A learned potential took the relaxation's first steps, and DFT finished it. No distortion of lower symmetry was looked for, except any that an order of spins or orbitals brings, so the crystal may be unstable against one.", "The values with spin–orbit coupling rest on a further run, with no atom moved. All the others leave it out. With Pa to Cm we haven't tested the coupling's effect on the formation energy against measurement, and it can differ much between functionals and between programs.", "The hull is built from a list of measured and predicted phases of these elements, in the same method. Most of those were relaxed by a learned potential and then loosely by DFT, which in a few left the potential's cell as it was.", "In our tests the cohesive energies of Th to Cm missed by up to 1 eV per atom.", "A label such as O1 counts that element's sites, in the structure's order.", "Our list of phases has no other structure of this formula, so none was compared.", "Few compounds of Pa have been made, so a missing competing phase is likelier than usual.", "Protactinium and neptunium have no stable isotopes, so this crystal is radioactive.", "Where empty 5f levels set the gap, that in r²SCAN can be far narrower than a hybrid functional's, and we haven't tested it against measurement.", "With spin–orbit coupling a gap in r²SCAN is usually too narrow, so it needn't be nearer the real one than the gap without."], "values": {"formation_energy_eV_per_atom": -3.259, "energy_above_hull_meV_per_atom": 105, "cohesive_energy_eV_per_atom": 6.35, "band_gap_eV": 1.23, "gap_is_direct": false, "least_direct_gap_eV": 1.25, "density_g_per_cm3": 7.55, "volume_Å3_per_atom": 14.14, "magnetic_order": "none", "formation_energy_with_spin_orbit_eV_per_atom": -3.291, "band_gap_with_spin_orbit_eV": 1.09, "least_direct_gap_with_spin_orbit_eV": 1.12, "dimensions_of_bonding": 3, "is_polar": false, "nearest_neighbours_Å": {"Np–O": 1.91, "Pa–O": 2.05, "Sr–O": 2.46}, "neighbours": {"Sr": "8 O at 2.46 to 2.62 Å [distorted SrO₈ cube]", "Pa": "8 O (2 at 2.05, 4 at 2.37 and 2 at 2.69 Å, the nearest two 180° apart) [distorted PaO₈ cube]", "Np": "8 O (2 at 1.91, 4 at 2.13 and 2 at 2.74 Å)", "O1": "2 Pa at 2.05 and 2.69 Å and 2 Sr at 2.46 Å", "O2": "2 Np at 1.91 and 2.74 Å and 2 Sr at 2.50 Å", "O3": "1 Np at 2.13 Å, 1 Pa at 2.37 Å and 2 Sr at 2.56 and 2.62 Å"}, "shortest_distances_of_other_pairs_Å": {"Sr–Sr": 3.7, "Pa–Np": 3.73, "Sr–Np": 3.78, "Sr–Pa": 3.79, "Pa–Pa": 3.99, "Np–Np": 3.99}, "lowest_mixture_of_other_formulas": [{"formula": "SrPa2O6", "space_group": "C2/m", "share_of_atoms": 0.375, "formation_energy_eV_per_atom": -3.865, "structure_is_from": "our own calculations"}, {"formula": "Sr2NpO5", "space_group": "P2_1/c", "share_of_atoms": 0.333, "formation_energy_eV_per_atom": -3.284, "structure_is_by_analogy": true}, {"formula": "SrNpO4", "space_group": "Pbcm", "share_of_atoms": 0.25, "formation_energy_eV_per_atom": -3.276, "structure_is_by_analogy": true}, {"formula": "O2", "space_group": "C2/m", "share_of_atoms": 0.042, "formation_energy_eV_per_atom": -0.028, "structure_is_from": "the Materials Project"}], "energy_above_that_mixture_meV_per_atom": 105}, "structure": {"cell": {"a": 3.99, "b": 7.462, "c": 5.738, "beta": 96.78}, "sites": [["Sr", "2i", 0, 0.2521, 0], ["Pa", "1g", 0.5, 0, 0.5], ["Np", "1h", 0.5, 0.5, 0.5], ["O", "2m", 0.0578, 0, 0.2784], ["O", "2n", 0.0874, 0.5, 0.295], ["O", "4o", 0.4405, 0.2696, 0.7102]], "relaxed_in": "r²SCAN", "before_relaxation": {"source": "a calculated one from the Alexandria database", "space_group": "P2/m", "cell": {"a": 4.114, "b": 7.469, "c": 5.774, "beta": 97.15}, "sites": [["Sr", "2i", 0, 0.2522, 0], ["Pa", "1g", 0.5, 0, 0.5], ["Np", "1h", 0.5, 0.5, 0.5], ["O", "2m", 0.0715, 0, 0.278], ["O", "2n", 0.0925, 0.5, 0.2945], ["O", "4o", 0.4348, 0.2694, 0.7091]]}}, "notes_on_the_results": {"notes": ["Through its 8 O, Sr shares edges with 4 Sr, 4 Pa and 4 Np. Through its 8 O, Pa shares edges with 8 Sr, 2 Pa and 2 Np. Through its 8 O, Np shares edges with 8 Sr, 2 Pa and 2 Np.", "The formation energy is relative to fcc Sr (ferromagnetic in r²SCAN, unlike the real metal; the moments lower that metal by about 8 meV per Sr atom), tetragonal Pa, α-Np and O₂ molecules.", "No moments survive from a start with parallel spins.", "The band gap is indirect, from the zone-boundary point k = (0.5, 0, −0.5) to the zone-boundary point k = (0.5, 0, 0). The least direct gap lies at the zone-boundary point k = (0.5, 0, −0.5). Here k is in the reciprocal axes of the conventional cell."]}, "run_times": {"relaxation_and_ground_state": ["The learned potential PET-OMat, first guess at the structure, which DFT may not use (12 atoms): 9 s on 4 vCPUs (AMD EPYC).", "r²SCAN single point, 3 runs (12 atoms): from 19 s (36 k-points) to 53 s (240 k-points) on 4 vCPUs (Intel Xeon), summing to 2.1 min.", "r²SCAN single point (12 atoms, 48 k-points, spin-polarised): 32 s on 16 vCPUs (Intel Xeon).", "r²SCAN relaxation (12 atoms, 48 k-points, 9 steps): 1.9 min on 4 vCPUs (Intel Xeon).", "r²SCAN single point with band energies (12 atoms, 63 k-points, bands at 126 k-points): 16 s on 16 vCPUs (Intel Xeon).", "r²SCAN single point with band energies, 2 runs (12 atoms, 63 k-points): 18 s (bands at 21 k-points) and 25 s (bands at 20 k-points) on 4 vCPUs (Intel Xeon).", "r²SCAN+SOC single point with band energies, 2 runs (12 atoms, 36 k-points): 31 s (bands at 13 k-points) and 3.8 min (with a search for the band edges over many further k-points) on 16 vCPUs (Intel Xeon).", "Together these used 1.7 vCPU-hours."]}}